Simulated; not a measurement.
{"formula": "ThH2S", "space_group": "Pmmn", "property": "orbital make-up of the electronic states", "method": {"name": "r²SCAN, with Löwdin's projections of the states", "program": "our DFT code", "known_error": "In our tests on 61 crystals, our DFT code and VASP agreed within 0.05 eV on a centre and 1 point on a share nine times in ten, but another choice of orbitals often changes a share by 10 to 60% of itself, and typically moves a centre by 0.1 eV, or by 0.3 for an early metal's d and 0.7 for a metal's p."}, "notes": ["Our DFT code projects the states on free atoms' orbitals, made orthogonal by Löwdin's method, and our own script averages over energy, so counts and shares are approximate.", "A shell's centre is the mean energy of the middle 80% of its filled states, over all its element's atoms, and its marks are the means around their 10% and 90% points. Its count includes its share of the bonds, so a formally empty shell has one too.", "Energies are from the valence-band top, and states are counted down to −12 eV, or −17 for Th 6d and S 3p. A shell may have gaps between its marks, so its centre is a mean and needn't be a level. Weight in a distant band can pull a mark far out, and the centre too.", "The shares of the highest filled and the lowest empty state are means over any states that are degenerate with them. Those within 0.3 eV can differ, since a flatter band nearby can outweigh that state.", "In reality the 5f states of Th are much changed by spin–orbit coupling and by correlation, which are left out, so their figures are only a rough guide.", "The rest of the states lies in shells that aren't named, such as most elements' outer s, or in no orbital, as between the atoms. Most metals' empty p shells aren't projected on, so their neighbours' counts and shares take in part of that weight.", "The d shell of Th is wide enough to take in part of the neighbours' states, so its weight in the filled states can be too high.", "The f shell of Th is empty in the free atom, so its count is mixed in from other states, and its weight in the filled states depends much on the projection.", "r²SCAN puts the empty f levels of Th too low, so their share of the lowest empty states can be too high.", "These states are calculated without spin–orbit coupling, which would split Th 5f and Th 6d.", "The remaining notes are on the crystal's structure and ground state.", "The gap in r²SCAN is typically 20 to 30% too narrow, by our tests."], "structure": {"origin_choice": 2, "cell": {"a": 3.93, "b": 5.547, "c": 5.259}, "sites": [["Th", "2a", 0.25, 0.25, 0.2052], ["H", "4e", 0.25, 0.5487, 0.8989], ["S", "2b", 0.25, 0.75, 0.3951]], "relaxed_in": "r²SCAN", "starting_structure": "a calculated one from the Alexandria database"}, "values": {"filled_shells": {"Th 6d": {"electrons_per_atom": 2.3, "centre_eV": null, "lower_mark_eV": null, "upper_mark_eV": -1.6}, "Th 5f": {"electrons_per_atom": 0.6, "centre_eV": -1.84, "lower_mark_eV": -3.9, "upper_mark_eV": -0.9}, "H 1s": {"electrons_per_atom": 1.1, "centre_eV": -2.98, "lower_mark_eV": -4.9, "upper_mark_eV": -1.1}, "S 3p": {"electrons_per_atom": 4.5, "centre_eV": -2.18, "lower_mark_eV": -4.0, "upper_mark_eV": -1.0}}, "shares_within_0.3_eV_of_the_valence_band_top_percent": {"S 3p": 61, "H 1s": 18, "Th 5f": 15, "Th 6d": 2, "the rest": 4}, "shares_within_0.3_eV_of_the_conduction_band_bottom_percent": {"Th 6d": 57, "Th 5f": 35, "S 3p": 2, "the rest": 6}, "shares_of_the_highest_filled_state_percent": {"S 3p": 60, "H 1s": 19, "Th 5f": 18, "the rest": 4}, "shares_of_the_lowest_empty_state_percent": {"Th 6d": 69, "Th 5f": 17, "S 3p": 4, "the rest": 10}}, "ground_state": {"method": "r²SCAN", "program": "our DFT code", "energy_above_hull_meV_per_atom": 0, "magnetic_order": "none"}, "notes_on_the_results": {"notes": ["Part of Th 6d lies far down, among the s bands, which pull its lower mark down to −8.1 eV, and can pull its centre too, which comes out at −3.27 eV, so neither is given as a value."]}, "run_times": {"this_property": ["Our DFT code, r²SCAN single point with density of states (8 atoms, 175 k-points, 1,540-point k-mesh for the density of states): 9 s on 16 vCPUs (AMD EPYC)."]}}